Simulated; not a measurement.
{"property": "core-level binding energies and their shifts (XPS)", "molecule": "Al(OEt)3", "molecule_name": "triethoxoaluminium", "structure_from": "One conformer of a single free molecule, which r²SCAN+rVV10 in our DFT code relaxed from the learned potential OrbMol's. Some such vapours are largely dimers, and some of these compounds may never have been made.", "series": ["Core levels of compounds of Al, as free molecules, changing the ligands", "Core levels of the compounds M(OEt)3, as free molecules, changing the central atom M"], "definition": "A binding energy is the energy that takes one electron out of that atom's core shell, with the other electrons relaxed and the nuclei held, as in the main line of an X-ray photoelectron spectrum (XPS). It counts from the vacuum level. A shift is this line less the other, so that a positive one is a higher binding energy. Its initial-state part is the change in the depth of the shell's Kohn–Sham level without a hole, and its final-state part is the rest, which is negative where the hole is better screened. Satellites, multiplets and vibrations are left out.", "method": "Plane-wave PAW DFT in VASP 6.6.1, in r²SCAN, HSE06, RPBE and PBEsol, all on that one structure, with a cutoff of 450 eV, real-space projectors, Gaussian smearing of 0.05 eV and a cube 18 Å wide, with the Coulomb kernel cut off. The PAW files are Al_GW, C, O and H. Each energy is the difference of two self-consistent total energies, with and without the hole (ΔSCF). The hole is spherical and has no spin, and the rest of the core is frozen. The runs have no spin. The electron leaves the molecule. With a hole the bands' fillings are held, with few or no empty bands, so VASP's warnings of too few bands and of their order are expected. The energy is minimised until a step gains under 3 meV, or for at most 40 steps (twice, if those still gain over 30), in PBEsol from the ground state's orbitals, and then in each other functional from the last one's. That aims at the state which grows out of the ground state, though where the hole pulls an empty level down, electrons can drift into it. Charges are Bader's, from critic2, and count the hole's own. They're only a rough guide to a shift, since a hole makes its atom's basin swell, and the border between two atoms of one element moves easily.", "scale": "The calculation gives only differences, so each functional is made to match one measured line of each element, which no shift depends on: Al 2p3/2 at 72.7 eV from the Fermi level in aluminium (as given by Preobrajenski et al., 2021), with HSE06 made to match r²SCAN on AlCl3 gas instead; C 1s at 290.84 eV in CH4 gas (as given by Wang and Chong, 2025); O 1s at 539.9 eV in H2O gas (as given by Ozaki et al., 2016). ", "known_errors": "Our lab check was on free molecules. r²SCAN missed 90 measured shifts between two gases or two atoms of one by 0.14 eV on average, or 7% of their mean size (HSE06 by 0.16 eV, RPBE by 0.21 eV and PBEsol by 0.17 eV), and by 0.8 at most, and had the right sign in 86 of the 86 of 0.2 eV or more. That met our own marks. It didn't cover all of this molecule's elements. The scale of Al is set in a metallic crystal, and carries over to other materials less well. On such scales r²SCAN's binding energies of gases were off from measurements by -0.1 to +0.1 eV for Sn, -1.2 to -0.3 eV for Ti, -1.1 to -0.3 eV for Cr, +0.3 to +0.4 eV for Fe and +0.2 to +0.9 eV for Co (at most 0.3%), and no other element was tested. A distance between such a line and another element's has that error too, and shifts between like compounds should be surer. On the molecules by which we chose the PAW files, r²SCAN's shifts differed on average from those of all-electron PySCF, whose whole core relaxes, by 0.15 eV for Al (6%; 6 molecules; 0.09 eV in the final-state part alone), 0.05 eV for C (1%; 10 molecules; 0.03 eV in the final-state part alone) and 0.03 eV for O (2%; 8 molecules; 0.05 eV in the final-state part alone). A line also depends on its structure: bonds 0.02 Å shorter moved one molecule's Hf 4f by 0.22 eV.", "lines": [{"line": "Al 2p3/2", "atom": "Al1", "which_is": "Al bonded to 3 O", "atoms_like_it_with_itself": 1, "bond_lengths_ang": {"O": [1.68, 1.68, 1.68]}, "binding_energy_eV": {"r²SCAN": 80.02, "HSE06": 80.05, "RPBE": 79.89, "PBEsol": 79.88}, "shifts": [{"from": "free AlCl3's Al bonded to 3 Cl", "eV": {"r²SCAN": -2.62, "HSE06": -2.59, "RPBE": -2.5, "PBEsol": -2.53}, "initial-state_part_in_r²SCAN_eV": -2.85, "final-state_part_in_r²SCAN_eV": 0.23}], "in_r²SCAN": {"bader_charge_without_and_with_the_hole_e": [2.44, 2.82]}}, {"line": "C 1s", "atom": "C2", "which_is": "C bonded to 3 H and C", "atoms_like_it_with_itself": 3, "bond_lengths_ang": {"H": [1.09, 1.09, 1.09], "C": [1.52]}, "binding_energy_eV": {"r²SCAN": 290.5, "HSE06": 290.52, "RPBE": 290.45, "PBEsol": 290.52}, "shifts": [{"from": "free CH4's C bonded to 4 H", "eV": {"r²SCAN": -0.34, "HSE06": -0.32, "RPBE": -0.39, "PBEsol": -0.32}, "initial-state_part_in_r²SCAN_eV": 0.23, "final-state_part_in_r²SCAN_eV": -0.57}], "in_r²SCAN": {"bader_charge_without_and_with_the_hole_e": [0.01, -1.1]}}, {"line": "C 1s", "atom": "C3", "which_is": "C bonded to 2 H, O and C", "atoms_like_it_with_itself": 3, "bond_lengths_ang": {"H": [1.09, 1.1], "O": [1.41], "C": [1.52]}, "binding_energy_eV": {"r²SCAN": 292.03, "HSE06": 292.07, "RPBE": 291.92, "PBEsol": 292.03}, "shifts": [{"from": "free CH4's C bonded to 4 H", "eV": {"r²SCAN": 1.19, "HSE06": 1.23, "RPBE": 1.08, "PBEsol": 1.19}, "initial-state_part_in_r²SCAN_eV": 1.81, "final-state_part_in_r²SCAN_eV": -0.62}], "in_r²SCAN": {"bader_charge_without_and_with_the_hole_e": [0.55, -0.54]}}, {"line": "O 1s", "atom": "O4", "which_is": "O bonded to C and Al", "atoms_like_it_with_itself": 3, "bond_lengths_ang": {"C": [1.41], "Al": [1.68]}, "binding_energy_eV": {"r²SCAN": 537.22, "HSE06": 537.19, "RPBE": 537.1, "PBEsol": 537.33}, "shifts": [{"from": "free H2O's O bonded to 2 H", "eV": {"r²SCAN": -2.68, "HSE06": -2.71, "RPBE": -2.8, "PBEsol": -2.57}, "initial-state_part_in_r²SCAN_eV": -0.76, "final-state_part_in_r²SCAN_eV": -1.92}], "in_r²SCAN": {"bader_charge_without_and_with_the_hole_e": [-1.4, -0.77]}}], "agreement_of_the_functionals": {"shifts_whose_sign_they_agree_on": 4, "shifts_whose_sign_they_disagree_on": 0, "their_mean_span": "0.14 eV, or 8% of the shifts' mean size"}, "structure": {"about": "In Å. The atoms with lines are numbered.", "atoms": ["Al1 0.00 0.00 0.00", "C2 1.05 -2.98 1.29", "C3 1.41 -1.61 1.85", "O4 1.31 -0.61 0.86", "C -2.90 -0.76 -1.64", "C -2.81 -0.23 -0.22", "O -1.56 -0.52 0.36", "H -2.15 -0.27 -2.27", "H -2.73 -1.83 -1.66", "H -3.88 -0.56 -2.07", "H -3.58 -0.70 0.40", "H -2.99 0.85 -0.21", "H 0.01 -2.99 0.95", "H 1.16 -3.75 2.06", "H 1.70 -3.23 0.45", "H 2.44 -1.62 2.22", "H 0.76 -1.37 2.69", "C 2.25 0.71 -2.47", "C 1.41 1.74 -1.73", "O 0.24 1.17 -1.19", "H 3.13 1.17 -2.91", "H 1.66 0.25 -3.27", "H 2.58 -0.07 -1.78", "H 2.01 2.20 -0.93", "H 1.11 2.54 -2.41"]}, "run_times": ["the ground state of a molecule in VASP, in PBEsol and then RPBE and then r²SCAN and then HSE06 (25 atoms): 280 s on 16 vCPUs (AMD EPYC).", "a core hole of a molecule in VASP, in PBEsol and then RPBE and then r²SCAN and then HSE06, 4 runs (25 atoms): 224 to 252 s each on 16 vCPUs (AMD EPYC, Intel Xeon)."]}